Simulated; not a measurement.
{"material": "CrB on Ga₂AsSb(001)", "family": "metallic compounds on III–V and II–VI semiconductors", "design": {"semiconductor": "Ga2AsSb", "face": "(001)", "contact": "CrB"}, "name": "CrB on Ga₂AsSb(001)", "semiconductor": "Ga2AsSb", "semiconductor_face": "(001)", "contact": "CrB", "contact_structure": "relaxed from COD 9008948", "contact_space_group": "Cmcm", "spin": "none, so any magnetic order is left out", "terminating_element": null, "segregated_element": null, "method": "Periodic cells of alternating semiconductor and contact, each with two interfaces and its own orientation of the contact, which takes the strain. The learned potential PET-MAD chose each cell's endings and arrangement. Our DFT code then relaxed all but the semiconductor's middle in r²SCAN (PAW, 480 eV). A barrier joins r²SCAN's Fermi level to the bulk's HSE06 band edges through the electrostatic potential in that middle, with spin–orbit coupling in the valence edge. It and the interface energy are means of the cell's two interfaces. The interface energy is against the bulk semiconductor and the strained contact, whose strain energy is the learned potential's, at the chemical potentials given, and against the pure element for any added atoms. A relaxation has settled once its forces are under 0.12 eV/Å and the next step promises under 0.03 eV, or once they are under 0.35 eV/Å and two steps have gained under 0.03 eV.", "check_against_measurements": {"summary": "This method failed its comparison with measurements on such contacts. Against 47 published barriers of cleanly laid contacts on III–V crystals, nearly all pure metals and two on an antimony-covered face, it was 0.30 eV off (root mean square), and 0.19 eV too low on average. The difference between two contacts on one crystal was 0.22 eV off, which is worse than the 0.17 eV of predicting none, though the difference between two semiconductors under one metal did beat that. These compounds, the ordered alloys and interface energies are unchecked. So these values are this method's, and aren't known to be a real contact's.", "properties": {}}, "notes": ["arsenic's chemical potential is against its layers as r²SCAN relaxed them, which lie much further apart than in grey arsenic", "every interface is clean and at 0 K; the search lets the outer 3 to 4 Å of each crystal mix, which for a reactive metal can take up most or all of the contact, as that may be only 11 Å thick", "the search is short and can miss the lowest arrangement, and the barriers have no image lowering or band bending", "the k-mesh is shifted to leave out the zone's centre, so states at a band's very edge aren't sampled; a negative barrier means that the Fermi level lies in the band, and its size is rough", "VASP supplied the band edges' small steps from the k-mesh to the true extrema, and the spin–orbit shift", "Ga₂AsSb is an ordered crystal, which stands for the alloy with equal parts", "a parent compound's calculated gap is 0.2 to 0.4 eV too narrow, so this crystal's is probably narrower than the real alloy's"], "caution": "Some of these results are doubtful; see the notes after them.", "electron_barrier_eV": 0.28, "hole_barrier_eV": 0.13, "hse06_band_gap_eV": 0.41, "interface_energy_J_per_m2": 1.84, "values_are": "means over the cells", "cells_without_a_result": 0, "barrier_standard_error_eV": 0.25, "barrier_standard_error_is": "from the difference between a cell's two interfaces", "chemical_potentials_against_the_elements_eV": {"Ga": -0.2, "As": -0.41, "Sb": -0.41, "Cr": -0.54, "B": -0.54}, "cells": [{"contact_face": "(010)", "contact_strains_percent": [1.8, 1.7], "area_angstrom2": 69.7, "formula": "As20B64Cr64Ga35Sb17", "electron_barrier_eV": 0.31, "hole_barrier_eV": 0.1, "interface_energy_J_per_m2": 1.76, "rough_electron_barriers_at_the_semiconductors_upper_and_lower_faces_from_the_field_in_its_middle_eV": [-0.19, 0.82], "k_mesh": [4, 4, 1], "largest_force_eV_per_angstrom": 0.072, "relaxation_settled": true, "thickest_mixed_layer_angstrom": 0.0, "contact_atoms": 128, "contact_atoms_over_3.6_angstrom_from_the_semiconductors": 85, "structure_from_the_learned_potential": {"lattice_angstrom": [[8.351, 0.0, 0.0], [0.0, 8.351, 0.0], [-2.081, 2.168, 41.513]], "species": ["Cr", "Cr", "Cr", "Cr", "Cr", "Cr", "Cr", "Cr", "B", "B", "B", "B", "B", "B", "B", "B", "B", "B", "B", "B", "B", "B", "B", "B", "Cr", "Cr", "Cr", "Cr", "Cr", "Cr", "Cr", "Cr", "As", "As", "As", "As", "Ga", "Ga", "Ga", "Sb", "Ga", "Ga", "Ga", "Ga", "Sb", "Sb", "Sb", "Sb", "Ga", "Ga", "Ga", "Ga", "As", "As", "As", "As", "Ga", "Ga", "Ga", "Ga", "Sb", "Sb", "Sb", "Sb", "Ga", "Ga", "Ga", "Ga", "As", "As", "As", "As", "Ga", "Ga", "Ga", "Ga", "Sb", "Sb", "Sb", "Sb", "Ga", "Ga", "Ga", "Ga", "As", "As", "As", "As", "Ga", "Ga", "Ga", "Ga", "Sb", "Sb", "Sb", "Sb", "Ga", "Ga", "Ga", "Ga", "As", "As", "As", "As", "Cr", "Cr", "Cr", "Cr", "Cr", "Cr", "Cr", "Cr", "B", "B", "B", "B", "B", "B", "B", "B", "B", "B", "B", "B", "B", "B", "B", "B", "Cr", "Cr", "Cr", "Cr", "Cr", "Cr", "Cr", "Cr", "Cr", "Cr", "Cr", "Cr", "Cr", "Cr", "Cr", "Cr", "B", "B", "B", "B", "B", "B", "B", "B", "B", "B", "B", "B", "B", "B", "B", "B", "Cr", "Cr", "Cr", "Cr", "Cr", "Cr", "Cr", "Cr", "Cr", "Cr", "Cr", "Cr", "Cr", "Cr", "Cr", "Cr", "B", "B", "B", "B", "B", "B", "B", "B", "B", "B", "B", "B", "B", "B", "B", "B", "Cr", "Cr", "Cr", "Cr", "Cr", "Cr", "Cr", "Cr"], "cartesian_positions_angstrom": [[3.137, 3.049, -16.621], [5.219, 5.141, -16.619], [1.045, 0.957, -16.611], [7.301, 3.046, -16.61], [1.05, 5.152, -16.61], [7.314, 7.235, -16.611], [5.227, 0.961, -16.598], [3.134, 7.226, -16.597], [1.046, 3.046, -16.006], [7.314, 5.139, -16.008], [3.135, 5.15, -15.985], [5.225, 3.046, -15.984], [5.216, 7.236, -15.985], [3.134, 0.961, -15.981], [7.302, 0.963, -15.97], [1.05, 7.224, -15.968], [6.267, 6.187, -15.079], [8.355, 4.095, -15.052], [4.176, 4.094, -15.044], [8.355, 8.272, -15.018], [4.178, 8.272, -15.003], [2.091, 2.008, -14.995], [6.262, 2.009, -14.966], [2.095, 6.187, -14.963], [2.09, 4.088, -14.42], [8.366, 2.011, -14.392], [4.17, 2.011, -14.388], [6.264, 4.126, -14.378], [2.09, 8.284, -14.37], [8.33, 6.186, -14.351], [4.208, 6.175, -14.347], [6.278, 8.248, -14.333], [0.064, 4.046, -12.803], [6.281, 6.143, -12.803], [4.105, 4.047, -12.794], [0.054, 8.338, -12.742], [6.299, 2.011, -12.622], [2.053, 2.024, -12.609], [2.046, 6.194, -12.61], [4.126, 8.326, -12.418], [6.275, 2.813, -10.293], [2.075, 2.868, -10.271], [2.075, 5.388, -10.27], [6.268, 5.332, -10.262], [4.174, 6.238, -8.933], [8.347, 6.24, -8.917], [4.172, 2.126, -8.88], [8.353, 2.123, -8.858], [-0.004, -0.003, -7.317], [-0.006, 4.196, -7.266], [4.181, 0.0, -7.328], [4.18, 4.194, -7.274], [6.264, 8.351, -5.906], [6.264, 4.176, -5.906], [2.088, 0.0, -5.906], [2.088, 4.176, -5.906], [6.264, 6.264, -4.532], [6.264, 2.088, -4.532], [2.088, 6.264, -4.532], [2.088, 2.088, -4.532], [8.351, 6.264, -2.952], [0.0, 2.088, -2.952], [4.176, 6.264, -2.952], [4.176, 2.088, -2.952], [0.0, 0.0, -1.374], [0.0, 4.176, -1.374], [4.176, 0.0, -1.374], [4.176, 4.176, -1.374], [6.264, 8.351, -0.0], [6.264, 4.176, -0.0], [2.088, 0.0, -0.0], [2.088, 4.176, -0.0], [6.264, 6.264, 1.374], [6.264, 2.088, 1.374], [2.088, 6.264, 1.374], [2.088, 2.088, 1.374], [8.351, 6.264, 2.953], [0.0, 2.088, 2.953], [4.176, 6.264, 2.953], [4.176, 2.088, 2.953], [0.0, 0.0, 4.532], [0.0, 4.176, 4.532], [4.176, 0.0, 4.532], [4.176, 4.176, 4.532], [6.264, 8.351, 5.905], [6.264, 4.176, 5.905], [2.088, 0.0, 5.905], [2.088, 4.176, 5.905], [6.261, 6.265, 7.277], [6.261, 2.089, 7.277], [2.086, 6.265, 7.276], [2.086, 2.089, 7.276], [4.172, 2.082, 8.863], [-0.002, 2.082, 8.863], [4.172, 6.257, 8.863], [-0.002, 6.258, 8.863], [4.176, -0.006, 10.436], [0.0, 4.17, 10.436], [0.0, -0.006, 10.436], [4.176, 4.17, 10.436], [2.089, 4.175, 11.839], [6.264, 4.175, 11.839], [6.264, -0.0, 11.839], [2.089, -0.0, 11.839], [0.006, -0.001, 13.307], [4.181, 4.174, 13.307], [4.181, -0.001, 13.307], [0.006, 4.174, 13.307], [6.269, 6.26, 13.34], [6.269, 2.085, 13.34], [2.093, 6.26, 13.34], [2.093, 2.085, 13.34], [4.18, 2.085, 13.874], [4.18, 6.261, 13.874], [0.004, 6.261, 13.874], [0.004, 2.085, 13.874], [6.268, 4.172, 14.006], [6.268, 8.348, 14.006], [2.092, -0.004, 14.006], [2.092, 4.172, 14.006], [3.149, 3.122, 14.917], [3.149, 7.298, 14.917], [5.212, 5.224, 14.917], [7.325, 7.298, 14.917], [1.036, 1.049, 14.917], [7.325, 3.122, 14.917], [5.212, 1.049, 14.917], [1.036, 5.224, 14.917], [5.219, 3.124, 15.546], [7.319, 5.222, 15.547], [1.044, 3.124, 15.546], [5.22, 7.3, 15.546], [1.044, 7.3, 15.546], [7.319, 1.046, 15.547], [3.143, 1.046, 15.547], [3.143, 5.222, 15.547], [5.224, 5.22, 17.175], [3.139, 3.129, 17.175], [5.224, 1.044, 17.175], [3.139, 7.305, 17.175], [1.048, 5.22, 17.175], [7.315, 3.129, 17.175], [1.048, 1.044, 17.175], [7.315, 7.305, 17.175], [3.136, 5.217, 17.785], [1.05, 3.131, 17.784], [3.136, 1.041, 17.785], [1.05, 7.306, 17.784], [7.312, 5.217, 17.784], [5.225, 3.131, 17.784], [7.312, 1.041, 17.785], [5.225, 7.306, 17.784], [4.182, 4.174, 18.801], [2.094, 2.086, 18.801], [4.182, -0.002, 18.801], [2.094, 6.262, 18.801], [0.006, 4.174, 18.801], [6.269, 2.086, 18.801], [0.006, -0.002, 18.801], [6.269, 6.262, 18.8], [2.095, 4.174, 19.41], [0.007, 2.086, 19.41], [2.095, -0.002, 19.41], [0.007, 6.262, 19.409], [6.27, 4.174, 19.41], [4.183, 2.086, 19.41], [6.27, -0.002, 19.41], [4.183, 6.262, 19.409], [4.183, 4.174, 21.042], [2.095, 2.087, 21.043], [4.183, 0.0, 21.041], [2.095, 6.263, 21.041], [0.008, 4.174, 21.042], [6.272, 2.088, 21.043], [0.008, 0.0, 21.042], [6.271, 6.263, 21.04], [2.095, 4.173, 21.649], [0.007, 2.086, 21.65], [2.094, -0.001, 21.649], [0.007, 6.263, 21.647], [6.27, 4.174, 21.649], [4.183, 2.087, 21.65], [6.271, -0.0, 21.648], [4.182, 6.261, 21.647], [3.139, 3.13, 22.669], [1.052, 1.043, 22.669], [3.139, 7.306, 22.662], [1.051, 5.218, 22.662], [7.315, 3.13, 22.666], [5.228, 1.043, 22.666], [7.315, 7.307, 22.665], [5.227, 5.218, 22.665], [1.053, 3.131, 23.278], [7.317, 1.044, 23.28], [1.052, 7.307, 23.275], [7.317, 5.218, 23.272], [5.228, 3.132, 23.279], [3.14, 1.044, 23.274], [5.229, 7.306, 23.269], [3.14, 5.218, 23.275]]}, "structure_relaxed_in_r2scan": {"lattice_angstrom": [[8.351, 0.0, 0.0], [0.0, 8.351, 0.0], [-2.085, 2.165, 41.525]], "species": ["Cr", "Cr", "Cr", "Cr", "Cr", "Cr", "Cr", "Cr", "B", "B", "B", "B", "B", "B", "B", "B", "B", "B", "B", "B", "B", "B", "B", "B", "Cr", "Cr", "Cr", "Cr", "Cr", "Cr", "Cr", "Cr", "As", "As", "As", "As", "Ga", "Ga", "Ga", "Sb", "Ga", "Ga", "Ga", "Ga", "Sb", "Sb", "Sb", "Sb", "Ga", "Ga", "Ga", "Ga", "As", "As", "As", "As", "Ga", "Ga", "Ga", "Ga", "Sb", "Sb", "Sb", "Sb", "Ga", "Ga", "Ga", "Ga", "As", "As", "As", "As", "Ga", "Ga", "Ga", "Ga", "Sb", "Sb", "Sb", "Sb", "Ga", "Ga", "Ga", "Ga", "As", "As", "As", "As", "Ga", "Ga", "Ga", "Ga", "Sb", "Sb", "Sb", "Sb", "Ga", "Ga", "Ga", "Ga", "As", "As", "As", "As", "Cr", "Cr", "Cr", "Cr", "Cr", "Cr", "Cr", "Cr", "B", "B", "B", "B", "B", "B", "B", "B", "B", "B", "B", "B", "B", "B", "B", "B", "Cr", "Cr", "Cr", "Cr", "Cr", "Cr", "Cr", "Cr", "Cr", "Cr", "Cr", "Cr", "Cr", "Cr", "Cr", "Cr", "B", "B", "B", "B", "B", "B", "B", "B", "B", "B", "B", "B", "B", "B", "B", "B", "Cr", "Cr", "Cr", "Cr", "Cr", "Cr", "Cr", "Cr", "Cr", "Cr", "Cr", "Cr", "Cr", "Cr", "Cr", "Cr", "B", "B", "B", "B", "B", "B", "B", "B", "B", "B", "B", "B", "B", "B", "B", "B", "Cr", "Cr", "Cr", "Cr", "Cr", "Cr", "Cr", "Cr"], "cartesian_positions_angstrom": [[3.135, 3.054, -16.652], [5.222, 5.145, -16.646], [1.044, 0.961, -16.638], [7.3, 3.054, -16.637], [1.04, 5.16, -16.635], [7.312, 7.233, -16.632], [5.236, 0.955, -16.624], [3.138, 7.224, -16.623], [1.045, 3.052, -16.02], [7.313, 5.142, -16.01], [3.136, 5.152, -15.998], [5.226, 3.051, -15.999], [5.217, 7.237, -15.99], [3.138, 0.962, -15.997], [7.305, 0.963, -15.979], [1.046, 7.228, -15.977], [6.266, 6.188, -15.069], [8.356, 4.095, -15.051], [4.177, 4.097, -15.053], [8.354, 8.275, -15.02], [4.177, 8.276, -15.013], [2.092, 2.01, -15.041], [6.263, 2.011, -15.01], [2.093, 6.188, -15.006], [2.092, 4.085, -14.442], [8.367, 2.015, -14.412], [4.166, 2.025, -14.417], [6.263, 4.127, -14.403], [2.083, 8.287, -14.395], [8.328, 6.177, -14.369], [4.205, 6.17, -14.376], [6.272, 8.252, -14.356], [0.088, 4.037, -12.815], [6.264, 6.126, -12.796], [4.082, 4.026, -12.803], [0.074, 8.369, -12.739], [6.292, 2.017, -12.654], [2.056, 2.028, -12.615], [2.064, 6.188, -12.64], [4.108, 8.356, -12.43], [6.272, 2.761, -10.321], [2.08, 2.86, -10.28], [2.074, 5.4, -10.308], [6.262, 5.278, -10.188], [4.153, 6.231, -8.919], [8.358, 6.245, -8.92], [4.176, 2.118, -8.873], [8.354, 2.111, -8.865], [-0.004, -0.009, -7.314], [-0.005, 4.19, -7.266], [4.179, -0.01, -7.324], [4.18, 4.185, -7.26], [6.264, 8.351, -5.906], [6.264, 4.176, -5.906], [2.088, 0.0, -5.906], [2.088, 4.176, -5.906], [6.264, 6.264, -4.532], [6.264, 2.088, -4.532], [2.088, 6.264, -4.532], [2.088, 2.088, -4.532], [8.351, 6.264, -2.952], [0.0, 2.088, -2.952], [4.176, 6.264, -2.952], [4.176, 2.088, -2.952], [0.0, 0.0, -1.374], [0.0, 4.176, -1.374], [4.176, 0.0, -1.374], [4.176, 4.176, -1.374], [6.264, 8.351, -0.0], [6.264, 4.176, -0.0], [2.088, 0.0, -0.0], [2.088, 4.176, -0.0], [6.264, 6.264, 1.374], [6.264, 2.088, 1.374], [2.088, 6.264, 1.374], [2.088, 2.088, 1.374], [8.351, 6.264, 2.953], [0.0, 2.088, 2.953], [4.176, 6.264, 2.953], [4.176, 2.088, 2.953], [0.0, 0.0, 4.532], [0.0, 4.176, 4.532], [4.176, 0.0, 4.532], [4.176, 4.176, 4.532], [6.264, 8.351, 5.905], [6.264, 4.176, 5.905], [2.088, 0.0, 5.905], [2.088, 4.176, 5.905], [6.264, 6.263, 7.286], [6.264, 2.088, 7.286], [2.088, 6.263, 7.286], [2.088, 2.088, 7.286], [4.176, 2.086, 8.886], [0.001, 2.086, 8.886], [4.176, 6.262, 8.886], [0.001, 6.262, 8.886], [4.179, -0.002, 10.444], [0.003, 4.174, 10.445], [0.003, -0.002, 10.444], [4.179, 4.174, 10.444], [2.092, 4.176, 11.805], [6.267, 4.176, 11.805], [6.267, 0.0, 11.804], [2.091, 0.004, 11.805], [0.005, 0.0, 13.318], [4.181, 4.176, 13.318], [4.181, 0.0, 13.318], [0.005, 4.176, 13.318], [6.268, 6.264, 13.336], [6.268, 2.088, 13.336], [2.093, 6.264, 13.336], [2.093, 2.088, 13.336], [4.181, 2.088, 13.89], [4.181, 6.264, 13.889], [0.005, 6.264, 13.89], [0.005, 2.088, 13.89], [6.269, 4.176, 13.985], [6.268, 8.352, 13.984], [2.093, 0.0, 13.985], [2.093, 4.176, 13.985], [3.147, 3.125, 14.906], [3.147, 7.301, 14.906], [5.215, 5.227, 14.906], [7.323, 7.301, 14.906], [1.039, 1.051, 14.906], [7.323, 3.125, 14.906], [5.215, 1.051, 14.906], [1.039, 5.226, 14.905], [5.215, 3.123, 15.556], [7.322, 5.228, 15.556], [1.04, 3.123, 15.556], [5.215, 7.299, 15.556], [1.04, 7.299, 15.556], [7.322, 1.053, 15.556], [3.147, 1.052, 15.556], [3.147, 5.228, 15.556], [5.226, 5.218, 17.16], [3.136, 3.133, 17.16], [5.227, 1.044, 17.16], [3.135, 7.308, 17.16], [1.05, 5.218, 17.16], [7.312, 3.133, 17.16], [1.05, 1.044, 17.161], [7.312, 7.309, 17.16], [3.139, 5.22, 17.788], [1.048, 3.131, 17.788], [3.138, 1.044, 17.789], [1.048, 7.307, 17.788], [7.314, 5.22, 17.788], [5.224, 3.131, 17.789], [7.314, 1.044, 17.789], [5.224, 7.307, 17.788], [4.181, 4.176, 18.798], [2.094, 2.088, 18.797], [4.181, -0.0, 18.798], [2.093, 6.263, 18.796], [0.006, 4.176, 18.796], [6.269, 2.088, 18.797], [0.006, 0.0, 18.798], [6.269, 6.264, 18.796], [2.094, 4.176, 19.397], [0.006, 2.087, 19.399], [2.094, 0.0, 19.397], [0.006, 6.264, 19.398], [6.269, 4.176, 19.397], [4.181, 2.088, 19.399], [6.269, 0.0, 19.397], [4.181, 6.264, 19.397], [4.182, 4.175, 21.044], [2.093, 2.088, 21.044], [4.181, 0.002, 21.044], [2.094, 6.265, 21.04], [0.005, 4.175, 21.038], [6.268, 2.088, 21.043], [0.005, 0.001, 21.045], [6.269, 6.263, 21.043], [2.094, 4.175, 21.641], [0.006, 2.087, 21.644], [2.092, 0.002, 21.643], [0.005, 6.265, 21.64], [6.268, 4.175, 21.642], [4.181, 2.089, 21.645], [6.27, 0.001, 21.643], [4.182, 6.263, 21.641], [3.137, 3.132, 22.655], [1.05, 1.044, 22.656], [3.137, 7.308, 22.647], [1.049, 5.219, 22.644], [7.313, 3.133, 22.65], [5.226, 1.044, 22.652], [7.313, 7.308, 22.652], [5.226, 5.219, 22.652], [1.045, 3.136, 23.273], [7.313, 1.048, 23.279], [1.051, 7.304, 23.273], [7.319, 5.215, 23.268], [5.227, 3.13, 23.279], [3.137, 1.045, 23.276], [5.225, 7.306, 23.271], [3.134, 5.223, 23.273]]}}, {"contact_face": "(010)", "contact_strains_percent": [1.8, 1.7], "area_angstrom2": 87.2, "formula": "As24B80Cr80Ga48Sb20", "electron_barrier_eV": 0.25, "hole_barrier_eV": 0.16, "interface_energy_J_per_m2": 1.92, "depth_of_the_deepest_atom_whose_bonding_differs_from_the_bulks_angstrom": 4.3, "k_mesh": [4, 4, 1], "largest_force_eV_per_angstrom": 0.071, "relaxation_settled": true, "thickest_mixed_layer_angstrom": 0.0, "contact_atoms": 160, "contact_atoms_over_3.6_angstrom_from_the_semiconductors": 101, "structure_from_the_learned_potential": {"lattice_angstrom": [[4.176, 8.351, 0.0], [-8.351, 4.176, 0.0], [-1.374, -1.807, 41.659]], "species": ["Cr", "Cr", "Cr", "Cr", "Cr", "Cr", "Cr", "Cr", "Cr", "Cr", "B", "B", "B", "B", "B", "B", "B", "B", "B", "B", "B", "B", "B", "B", "B", "B", "B", "B", "B", "B", "Cr", "Cr", "Cr", "Cr", "Cr", "Cr", "Cr", "Cr", "Cr", "Cr", "As", "As", "As", "As", "As", "Ga", "Ga", "Ga", "Ga", "Ga", "Ga", "Ga", "Ga", "Ga", "Sb", "Sb", "Sb", "Sb", "Sb", "Ga", "Ga", "Ga", "Ga", "Ga", "As", "As", "As", "As", "As", "Ga", "Ga", "Ga", "Ga", "Ga", "Sb", "Sb", "Sb", "Sb", "Sb", "Ga", "Ga", "Ga", "Ga", "Ga", "As", "As", "As", "As", "As", "Ga", "Ga", "Ga", "Ga", "Ga", "Sb", "Sb", "Sb", "Sb", "Sb", "Ga", "Ga", "Ga", "Ga", "Ga", "As", "As", "As", "As", "As", "Ga", "Ga", "Ga", "Ga", "Ga", "Sb", "Sb", "Sb", "Sb", "Sb", "Ga", "Ga", "Ga", "Ga", "Ga", "Ga", "Ga", "Ga", "Ga", "As", "As", "As", "As", "Cr", "Cr", "Cr", "Cr", "Cr", "Cr", "Cr", "Cr", "Cr", "Cr", "B", "B", "B", "B", "B", "B", "B", "B", "B", "B", "B", "B", "B", "B", "B", "B", "B", "B", "B", "B", "Cr", "Cr", "Cr", "Cr", "Cr", "Cr", "Cr", "Cr", "Cr", "Cr", "Cr", "Cr", "Cr", "Cr", "Cr", "Cr", "Cr", "Cr", "Cr", "Cr", "B", "B", "B", "B", "B", "B", "B", "B", "B", "B", "B", "B", "B", "B", "B", "B", "B", "B", "B", "B", "Cr", "Cr", "Cr", "Cr", "Cr", "Cr", "Cr", "Cr", "Cr", "Cr", "Cr", "Cr", "Cr", "Cr", "Cr", "Cr", "Cr", "Cr", "Cr", "Cr", "B", "B", "B", "B", "B", "B", "B", "B", "B", "B", "B", "B", "B", "B", "B", "B", "B", "B", "B", "B", "Cr", "Cr", "Cr", "Cr", "Cr", "Cr", "Cr", "Cr", "Cr", "Cr"], "cartesian_positions_angstrom": [[-3.046, 1.58, -16.488], [-2.212, 7.431, -16.487], [-0.123, 1.167, -16.482], [-5.554, 4.93, -16.481], [0.724, 7.014, -16.479], [-1.798, 10.356, -16.477], [-2.622, 4.514, -16.474], [-5.146, 7.844, -16.47], [-4.723, 10.781, -16.456], [0.297, 4.086, -16.456], [-4.302, 3.247, -15.865], [-0.535, 8.693, -15.862], [-3.883, 6.177, -15.859], [-3.469, 9.106, -15.859], [-1.368, 2.845, -15.859], [-0.954, 5.758, -15.852], [-7.238, 3.67, -15.85], [2.386, 8.256, -15.842], [-6.811, 6.603, -15.839], [1.957, 5.341, -15.825], [-1.587, 1.375, -14.94], [-0.736, 7.222, -14.927], [-7.025, 5.138, -14.925], [-3.683, 7.642, -14.907], [-4.077, 4.711, -14.9], [-3.248, 10.564, -14.861], [-1.166, 4.305, -14.853], [2.173, 6.809, -14.832], [-0.348, 10.146, -14.84], [1.746, 3.872, -14.829], [-2.828, 3.039, -14.276], [-5.764, 3.509, -14.276], [-2.007, 8.844, -14.276], [0.928, 8.476, -14.249], [-4.923, 9.299, -14.247], [-2.416, 6.002, -14.235], [-5.337, 6.357, -14.227], [0.503, 5.566, -14.223], [0.054, 2.59, -14.19], [3.84, 8.101, -14.174], [-4.041, 4.503, -12.678], [-1.801, 1.437, -12.679], [-0.711, 7.335, -12.666], [-3.706, 7.732, -12.662], [-6.95, 5.134, -12.657], [-3.082, 10.544, -12.605], [2.334, 6.679, -12.524], [-1.109, 4.291, -12.499], [1.698, 4.018, -12.449], [-1.759, 5.841, -10.643], [-6.376, 6.638, -10.525], [-2.281, 10.424, -10.314], [-2.024, 1.106, -10.192], [2.096, 7.002, -10.15], [-4.089, 6.25, -9.165], [-0.012, 10.452, -9.017], [-0.012, 2.106, -8.844], [0.028, 6.271, -8.789], [-4.251, 10.433, -8.69], [-4.185, 4.238, -7.378], [-4.162, 8.221, -7.305], [0.036, 0.049, -7.218], [0.001, 4.181, -7.243], [-0.048, 8.412, -7.293], [-6.264, 4.176, -5.906], [2.088, 4.176, -5.906], [2.088, 8.351, -5.906], [-2.088, 4.176, -5.906], [-2.088, 8.351, -5.906], [-2.088, 10.439, -4.532], [-6.264, 6.264, -4.532], [2.088, 6.264, -4.532], [-2.088, 2.088, -4.532], [-2.088, 6.264, -4.532], [-4.176, 2.088, -2.952], [-4.176, 6.264, -2.952], [-4.176, 10.439, -2.952], [0.0, 2.088, -2.952], [0.0, 6.264, -2.952], [-4.176, 4.176, -1.374], [-4.176, 8.351, -1.374], [0.0, 0.0, -1.374], [0.0, 4.176, -1.374], [0.0, 8.351, -1.374], [-6.264, 4.176, -0.0], [2.088, 4.176, -0.0], [2.088, 8.351, -0.0], [-2.088, 4.176, -0.0], [-2.088, 8.351, -0.0], [-2.088, 10.439, 1.374], [-6.264, 6.264, 1.374], [2.088, 6.264, 1.374], [-2.088, 2.088, 1.374], [-2.088, 6.264, 1.374], [-4.176, 2.088, 2.953], [-4.176, 6.264, 2.953], [-4.176, 10.439, 2.953], [0.0, 2.088, 2.953], [0.0, 6.264, 2.953], [-4.176, 4.176, 4.532], [-4.176, 8.351, 4.532], [0.0, 0.0, 4.532], [0.0, 4.176, 4.532], [0.0, 8.351, 4.532], [-6.264, 4.176, 5.905], [2.088, 4.176, 5.905], [2.088, 8.351, 5.905], [-2.088, 4.176, 5.905], [-2.088, 8.351, 5.905], [-2.208, 10.393, 7.314], [-6.132, 6.285, 7.186], [2.136, 6.306, 7.345], [-2.267, 2.079, 7.243], [-2.067, 6.258, 7.364], [-0.004, 2.066, 8.476], [-4.212, 10.12, 8.999], [-0.107, 10.07, 9.008], [-4.157, 6.613, 8.984], [0.018, 6.43, 9.068], [-4.686, 4.19, 9.744], [-8.049, 4.177, 9.928], [0.567, 4.024, 9.981], [0.003, 9.465, 11.824], [-3.422, 7.104, 11.914], [-0.541, 6.684, 11.838], [-6.279, 7.475, 11.843], [-6.578, 4.663, 11.893], [-0.9, 3.789, 11.923], [-2.87, 10.02, 12.019], [-1.219, 0.839, 12.005], [2.375, 6.16, 12.027], [-3.747, 4.127, 12.061], [1.23, 7.923, 13.557], [-4.621, 8.772, 13.564], [-1.707, 8.341, 13.566], [-4.217, 11.667, 13.577], [-2.143, 5.431, 13.568], [-2.556, 2.495, 13.579], [-5.029, 5.835, 13.581], [-5.435, 2.917, 13.608], [0.373, 2.06, 13.622], [0.792, 5.025, 13.637], [-6.713, 4.579, 14.207], [-6.306, 7.51, 14.197], [-0.035, 9.593, 14.215], [-0.464, 6.676, 14.215], [-0.873, 3.753, 14.205], [-3.375, 7.093, 14.242], [-2.942, 10.01, 14.247], [2.465, 6.252, 14.258], [-1.292, 0.823, 14.274], [-3.794, 4.171, 14.304], [-0.246, 8.133, 15.188], [-6.505, 6.048, 15.192], [-3.164, 8.552, 15.198], [-2.744, 11.476, 15.2], [-0.677, 5.215, 15.204], [-1.085, 2.292, 15.208], [2.675, 7.713, 15.211], [2.262, 4.785, 15.208], [-3.582, 5.638, 15.217], [-4.0, 2.696, 15.221], [-4.84, 7.304, 15.823], [-4.416, 10.219, 15.824], [1.419, 9.38, 15.829], [0.178, 0.608, 15.831], [-1.913, 6.886, 15.831], [-1.494, 9.797, 15.828], [1.002, 6.471, 15.832], [-2.327, 3.958, 15.83], [0.586, 3.539, 15.834], [-5.262, 4.381, 15.837], [-0.661, 5.211, 17.457], [-0.245, 8.132, 17.456], [-3.166, 8.551, 17.457], [2.259, 4.791, 17.456], [-4.003, 2.702, 17.462], [-2.749, 11.474, 17.457], [2.679, 7.714, 17.459], [-3.585, 5.629, 17.462], [-6.509, 6.046, 17.455], [-1.077, 2.287, 17.459], [-1.917, 6.88, 18.065], [-1.499, 9.802, 18.065], [-4.422, 10.219, 18.063], [1.007, 6.462, 18.066], [-5.257, 4.375, 18.066], [0.171, 0.615, 18.065], [1.425, 9.385, 18.065], [-4.841, 7.298, 18.062], [0.589, 3.539, 18.066], [-2.334, 3.957, 18.064], [-2.125, 5.418, 19.082], [-1.708, 8.341, 19.082], [-4.631, 8.758, 19.08], [0.798, 5.001, 19.082], [-5.467, 2.912, 19.083], [-4.213, 11.681, 19.082], [1.215, 7.924, 19.082], [-5.05, 5.837, 19.081], [0.381, 2.077, 19.082], [-2.542, 2.495, 19.082], [-3.379, 7.089, 19.69], [-2.961, 10.011, 19.69], [2.468, 6.252, 19.691], [-0.455, 6.671, 19.69], [-6.719, 4.583, 19.69], [-1.289, 0.825, 19.691], [-0.037, 9.593, 19.69], [-6.301, 7.506, 19.691], [-0.872, 3.748, 19.691], [-3.795, 4.166, 19.691], [-2.123, 5.416, 21.322], [-1.707, 8.34, 21.321], [-4.632, 8.757, 21.323], [0.8, 4.998, 21.324], [-5.465, 2.912, 21.322], [-4.213, 11.681, 21.322], [1.218, 7.923, 21.322], [-5.049, 5.835, 21.322], [0.381, 2.078, 21.324], [-2.54, 2.495, 21.322], [-3.38, 7.087, 21.928], [-2.962, 10.01, 21.928], [2.467, 6.251, 21.93], [-0.454, 6.669, 21.927], [-6.721, 4.582, 21.929], [-1.29, 0.825, 21.93], [-0.037, 9.594, 21.927], [-6.304, 7.505, 21.933], [-0.871, 3.746, 21.932], [-3.796, 4.164, 21.928], [-3.588, 5.626, 22.942], [-3.172, 8.548, 22.945], [2.258, 4.79, 22.953], [-0.663, 5.207, 22.945], [-2.754, 11.471, 22.943], [2.676, 7.714, 22.944], [-0.245, 8.132, 22.941], [-6.512, 6.043, 22.948], [-1.081, 2.286, 22.952], [-4.004, 2.703, 22.946], [-4.842, 7.295, 23.556], [-4.424, 10.219, 23.556], [1.006, 6.46, 23.556], [-1.916, 6.879, 23.552], [0.17, 0.616, 23.558], [1.424, 9.386, 23.553], [-1.499, 9.8, 23.553], [0.59, 3.537, 23.566], [-2.332, 3.956, 23.556], [-5.259, 4.373, 23.554]]}, "structure_relaxed_in_r2scan": {"lattice_angstrom": [[4.176, 8.351, 0.0], [-8.351, 4.176, 0.0], [-1.4, -1.743, 41.67]], "species": ["Cr", "Cr", "Cr", "Cr", "Cr", "Cr", "Cr", "Cr", "Cr", "Cr", "B", "B", "B", "B", "B", "B", "B", "B", "B", "B", "B", "B", "B", "B", "B", "B", "B", "B", "B", "B", "Cr", "Cr", "Cr", "Cr", "Cr", "Cr", "Cr", "Cr", "Cr", "Cr", "As", "As", "As", "As", "As", "Ga", "Ga", "Ga", "Ga", "Ga", "Ga", "Ga", "Ga", "Ga", "Sb", "Sb", "Sb", "Sb", "Sb", "Ga", "Ga", "Ga", "Ga", "Ga", "As", "As", "As", "As", "As", "Ga", "Ga", "Ga", "Ga", "Ga", "Sb", "Sb", "Sb", "Sb", "Sb", "Ga", "Ga", "Ga", "Ga", "Ga", "As", "As", "As", "As", "As", "Ga", "Ga", "Ga", "Ga", "Ga", "Sb", "Sb", "Sb", "Sb", "Sb", "Ga", "Ga", "Ga", "Ga", "Ga", "As", "As", "As", "As", "As", "Ga", "Ga", "Ga", "Ga", "Ga", "Sb", "Sb", "Sb", "Sb", "Sb", "Ga", "Ga", "Ga", "Ga", "Ga", "Ga", "Ga", "Ga", "Ga", "As", "As", "As", "As", "Cr", "Cr", "Cr", "Cr", "Cr", "Cr", "Cr", "Cr", "Cr", "Cr", "B", "B", "B", "B", "B", "B", "B", "B", "B", "B", "B", "B", "B", "B", "B", "B", "B", "B", "B", "B", "Cr", "Cr", "Cr", "Cr", "Cr", "Cr", "Cr", "Cr", "Cr", "Cr", "Cr", "Cr", "Cr", "Cr", "Cr", "Cr", "Cr", "Cr", "Cr", "Cr", "B", "B", "B", "B", "B", "B", "B", "B", "B", "B", "B", "B", "B", "B", "B", "B", "B", "B", "B", "B", "Cr", "Cr", "Cr", "Cr", "Cr", "Cr", "Cr", "Cr", "Cr", "Cr", "Cr", "Cr", "Cr", "Cr", "Cr", "Cr", "Cr", "Cr", "Cr", "Cr", "B", "B", "B", "B", "B", "B", "B", "B", "B", "B", "B", "B", "B", "B", "B", "B", "B", "B", "B", "B", "Cr", "Cr", "Cr", "Cr", "Cr", "Cr", "Cr", "Cr", "Cr", "Cr"], "cartesian_positions_angstrom": [[-3.054, 1.552, -16.533], [-2.218, 7.404, -16.542], [-0.128, 1.139, -16.531], [-5.568, 4.906, -16.539], [0.713, 6.982, -16.523], [-1.798, 10.328, -16.519], [-2.631, 4.486, -16.531], [-5.146, 7.823, -16.522], [-4.734, 10.757, -16.503], [0.287, 4.06, -16.499], [-4.306, 3.222, -15.902], [-0.54, 8.666, -15.894], [-3.889, 6.153, -15.897], [-3.468, 9.083, -15.895], [-1.378, 2.817, -15.888], [-0.965, 5.728, -15.883], [-7.237, 3.643, -15.883], [2.374, 8.231, -15.871], [-6.815, 6.579, -15.872], [1.952, 5.316, -15.854], [-1.598, 1.351, -14.956], [-0.746, 7.196, -14.95], [-7.025, 5.111, -14.95], [-3.68, 7.617, -14.941], [-4.088, 4.688, -14.94], [-3.245, 10.539, -14.905], [-1.176, 4.272, -14.9], [2.164, 6.783, -14.876], [-0.354, 10.121, -14.888], [1.738, 3.851, -14.883], [-2.847, 3.027, -14.314], [-5.753, 3.495, -14.315], [-2.01, 8.81, -14.313], [0.912, 8.454, -14.285], [-4.922, 9.26, -14.29], [-2.433, 5.968, -14.301], [-5.338, 6.34, -14.29], [0.48, 5.542, -14.259], [0.054, 2.556, -14.242], [3.837, 8.075, -14.237], [-4.05, 4.473, -12.704], [-1.82, 1.436, -12.694], [-0.711, 7.27, -12.698], [-3.708, 7.758, -12.676], [-6.965, 5.099, -12.684], [-3.113, 10.52, -12.66], [2.317, 6.598, -12.543], [-1.152, 4.266, -12.533], [1.692, 3.964, -12.53], [-1.812, 5.74, -10.579], [-6.32, 6.699, -10.514], [-2.277, 10.47, -10.362], [-2.018, 1.1, -10.155], [2.104, 6.989, -10.184], [-4.083, 6.244, -9.095], [-0.014, 10.453, -9.012], [0.02, 2.11, -8.845], [0.029, 6.271, -8.795], [-4.241, 10.443, -8.696], [-4.189, 4.216, -7.357], [-4.162, 8.243, -7.294], [0.04, 0.048, -7.22], [0.003, 4.18, -7.247], [-0.053, 8.405, -7.295], [-6.264, 4.176, -5.906], [2.088, 4.176, -5.906], [2.088, 8.351, -5.906], [-2.088, 4.176, -5.906], [-2.088, 8.351, -5.906], [-2.088, 10.439, -4.532], [-6.264, 6.264, -4.532], [2.088, 6.264, -4.532], [-2.088, 2.088, -4.532], [-2.088, 6.264, -4.532], [-4.176, 2.088, -2.952], [-4.176, 6.264, -2.952], [-4.176, 10.439, -2.952], [0.0, 2.088, -2.952], [0.0, 6.264, -2.952], [-4.176, 4.176, -1.374], [-4.176, 8.351, -1.374], [0.0, 0.0, -1.374], [0.0, 4.176, -1.374], [0.0, 8.351, -1.374], [-6.264, 4.176, -0.0], [2.088, 4.176, -0.0], [2.088, 8.351, -0.0], [-2.088, 4.176, -0.0], [-2.088, 8.351, -0.0], [-2.088, 10.439, 1.374], [-6.264, 6.264, 1.374], [2.088, 6.264, 1.374], [-2.088, 2.088, 1.374], [-2.088, 6.264, 1.374], [-4.176, 2.088, 2.953], [-4.176, 6.264, 2.953], [-4.176, 10.439, 2.953], [0.0, 2.088, 2.953], [0.0, 6.264, 2.953], [-4.176, 4.176, 4.532], [-4.176, 8.351, 4.532], [0.0, 0.0, 4.532], [0.0, 4.176, 4.532], [0.0, 8.351, 4.532], [-6.264, 4.176, 5.905], [2.088, 4.176, 5.905], [2.088, 8.351, 5.905], [-2.088, 4.176, 5.905], [-2.088, 8.351, 5.905], [-2.176, 10.386, 7.294], [-6.167, 6.292, 7.218], [2.15, 6.31, 7.32], [-2.244, 2.07, 7.254], [-2.046, 6.26, 7.387], [-0.018, 1.996, 8.55], [-4.192, 10.057, 8.921], [-0.083, 10.044, 9.034], [-4.141, 6.597, 9.02], [0.053, 6.418, 9.048], [-4.711, 4.162, 9.692], [-7.756, 4.042, 9.845], [0.528, 4.015, 10.016], [-0.075, 9.515, 11.861], [-3.46, 7.156, 11.834], [-0.576, 6.741, 11.835], [-6.26, 7.497, 11.826], [-6.652, 4.724, 11.915], [-0.943, 3.81, 11.924], [-2.872, 10.027, 11.976], [-1.334, 0.981, 11.949], [2.332, 6.205, 11.973], [-3.807, 4.185, 12.036], [1.184, 7.965, 13.556], [-4.661, 8.813, 13.538], [-1.745, 8.388, 13.57], [-4.247, 11.717, 13.541], [-2.181, 5.472, 13.557], [-2.599, 2.542, 13.578], [-5.068, 5.861, 13.576], [-5.477, 2.947, 13.589], [0.335, 2.096, 13.598], [0.758, 5.078, 13.596], [-6.747, 4.621, 14.208], [-6.348, 7.547, 14.177], [-0.076, 9.632, 14.215], [-0.496, 6.717, 14.198], [-0.902, 3.794, 14.194], [-3.414, 7.131, 14.204], [-2.989, 10.048, 14.212], [2.435, 6.295, 14.211], [-1.33, 0.869, 14.214], [-3.829, 4.21, 14.272], [-0.281, 8.17, 15.17], [-6.541, 6.089, 15.168], [-3.207, 8.59, 15.171], [-2.788, 11.514, 15.167], [-0.705, 5.255, 15.168], [-1.121, 2.331, 15.177], [2.648, 7.755, 15.167], [2.226, 4.827, 15.165], [-3.618, 5.678, 15.19], [-4.039, 2.736, 15.199], [-4.876, 7.345, 15.8], [-4.456, 10.261, 15.806], [1.388, 9.42, 15.812], [0.14, 0.649, 15.809], [-1.948, 6.92, 15.81], [-1.535, 9.839, 15.818], [0.974, 6.506, 15.814], [-2.36, 4.002, 15.82], [0.55, 3.582, 15.806], [-5.298, 4.417, 15.825], [-0.696, 5.249, 17.427], [-0.28, 8.166, 17.428], [-3.203, 8.59, 17.429], [2.224, 4.829, 17.425], [-4.038, 2.743, 17.435], [-2.786, 11.512, 17.425], [2.644, 7.75, 17.424], [-3.621, 5.663, 17.434], [-6.543, 6.083, 17.429], [-1.113, 2.325, 17.43], [-1.949, 6.917, 18.052], [-1.532, 9.84, 18.054], [-4.456, 10.257, 18.05], [0.976, 6.5, 18.053], [-5.291, 4.413, 18.057], [0.139, 0.653, 18.052], [1.392, 9.423, 18.053], [-4.873, 7.336, 18.049], [0.556, 3.577, 18.052], [-2.366, 3.994, 18.055], [-2.157, 5.456, 19.057], [-1.741, 8.378, 19.057], [-4.665, 8.796, 19.055], [0.766, 5.037, 19.057], [-5.5, 2.95, 19.058], [-4.246, 11.718, 19.056], [1.185, 7.961, 19.057], [-5.082, 5.876, 19.057], [0.348, 2.116, 19.056], [-2.575, 2.532, 19.059], [-3.411, 7.126, 19.652], [-2.994, 10.049, 19.654], [2.436, 6.291, 19.654], [-0.487, 6.706, 19.655], [-6.752, 4.621, 19.656], [-1.32, 0.861, 19.654], [-0.071, 9.63, 19.653], [-6.333, 7.544, 19.653], [-0.904, 3.788, 19.655], [-3.828, 4.203, 19.656], [-2.156, 5.455, 21.303], [-1.739, 8.373, 21.304], [-4.666, 8.795, 21.305], [0.766, 5.037, 21.306], [-5.498, 2.95, 21.302], [-4.246, 11.718, 21.303], [1.185, 7.957, 21.304], [-5.081, 5.869, 21.303], [0.347, 2.115, 21.307], [-2.572, 2.533, 21.306], [-3.411, 7.126, 21.9], [-2.993, 10.045, 21.9], [2.436, 6.287, 21.904], [-0.485, 6.706, 21.901], [-6.752, 4.62, 21.901], [-1.32, 0.862, 21.904], [-0.067, 9.63, 21.899], [-6.335, 7.543, 21.904], [-0.904, 3.783, 21.906], [-3.826, 4.201, 21.9], [-3.618, 5.663, 22.902], [-3.201, 8.585, 22.906], [2.226, 4.826, 22.914], [-0.694, 5.245, 22.907], [-2.785, 11.508, 22.901], [2.645, 7.749, 22.905], [-0.276, 8.169, 22.902], [-6.543, 6.081, 22.907], [-1.111, 2.322, 22.915], [-4.035, 2.74, 22.904], [-4.873, 7.33, 23.528], [-4.454, 10.258, 23.531], [0.973, 6.497, 23.536], [-1.947, 6.912, 23.527], [0.141, 0.649, 23.537], [1.393, 9.418, 23.53], [-1.529, 9.84, 23.524], [0.557, 3.576, 23.538], [-2.363, 3.998, 23.532], [-5.288, 4.409, 23.53]]}}], "notes_on_the_results": {"notes": ["the chemical potentials given are in the middle of the range that the two crystals allow; the search could add or remove atoms at those, as if from a reservoir, and the interface energy includes what that gained; had the two crystals been their only source, with pure elements left over, the same cells would give about 2.0 J/m², or less if those elements reacted in turn", "at electron barriers under 0.19 eV the Fermi level is inside r²SCAN's own conduction band, whose electrons may hold the barrier up", "at hole barriers under −0.03 eV the Fermi level is inside r²SCAN's own valence band, whose holes may hold the barrier up"]}, "run_times": ["structure search with the learned potential PET-MAD, 9 runs (128 to 252 atoms): 659 to 1,338 s each on 16 vCPUs (AMD EPYC).", "r²SCAN relaxation in our DFT code (200 atoms): 363 s on 16 vCPUs (AMD EPYC).", "r²SCAN single point in our DFT code (200 atoms): 560 s on 60 vCPUs (AMD EPYC).", "r²SCAN relaxation in our DFT code (252 atoms): 869 s on 60 vCPUs (AMD EPYC).", "r²SCAN single point in our DFT code (252 atoms): 408 s on 60 vCPUs (AMD EPYC)."]}